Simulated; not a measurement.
{"molecule": "HfCl3(OMe)", "what": "The cross section and rate for the ionisation of trichloro(methoxo)hafnium by electrons, with its polarisability, in the gas", "formula": "CH3Cl3HfO", "ligands": {"OMe": "methoxo"}, "about": "Each species is calculated as one molecule in vacuum, in its lowest form found. Molecules are chosen to fill series, and some have never been made.", "series": ["The ions of MCl3(OMe), in the gas", "The ions of HfCl3X, in the gas", "The ions of HfClₙ(OMe), in the gas", "The ions of HfCl₄₋ₙ(OMe)ₙ, in the gas"], "method": {"structure": "The lowest form found of the neutral, a singlet, from starts that the learned potential OrbMol-v2 proposed. It was relaxed in ωB97X-D3(BJ), in PySCF.", "cross_section": "The binary-encounter-Bethe (BEB) model of Kim and Rudd (Phys. Rev. A 50, 3954), a formula with no fitted constant, on the binding and kinetic energies of Hartree–Fock orbitals from PySCF 2.15.1. Those are in def2-TZVP. The level with the largest share (71%) of the orbital that ωB97X-D3(BJ)'s ion lacks is moved to ωB97M-V's vertical ionisation energy, as is any that lies above that, and the others keep Hartree–Fock's energies, which are often too deep. The rates depend strongly on those levels, so they're rougher than the peak. It's the total over all the ions that a collision gives, but leaves out excitation followed by autoionisation. Orbitals of like energies are listed together. Atoms beyond Ne have that basis uncontracted, and SBKJC core potentials, after Huo and Kim (Chem. Phys. Lett. 319, 576). Ionisation from those cores is left out.", "on_G₀W₀'s_levels": "The same sum, on ωB97X-D3(BJ)'s orbitals in that basis, with their binding energies from PySCF's G₀W₀ (density-fitted, by analytic continuation), and with no level moved. Each estimates a band of the photoelectron spectrum, without spin–orbit coupling, though beyond about 20 eV a real band often breaks up into satellites. Levels that DFT puts deeper than 40 eV only keep DFT's energies, and are marked so. A level's make-up is Löwdin's, in the free atoms' orbitals.", "dipole_and_polarisability": "ωB97M-V without its VV10 term, in PySCF, with all electrons in x2c-TZVPPall and diffuse functions. The polarisability is the electronic part alone, from the dipole in small static fields."}, "checks_against_measurements": ["On 1 measured peak cross section of a transition metal's compound, BEB on Hartree–Fock's levels is off by 0.30 Å² (2.0%), but that is too few to judge. BEB on G₀W₀'s levels is off by 9.7%.", "The rates, and the cross sections away from the peak, aren't checked.", "On 23 measured first photoelectron bands of transition metals' compounds (mostly closed shells), G₀W₀ is off by a mean of 0.25 eV (2.6%) and at most 0.7 eV, which passes the limit of 5% that was set beforehand. Their deeper levels aren't checked.", "On 16 measured polarisabilities (of hydrides, halides, three metallocenes and OsO4), ωB97M-V is off by a mean of 0.31 Å³ (3.6%), which passes the limit of 6% that was set beforehand, as do its trends. It had no case like this one, so this counts as unchecked."], "vertical_ionisation_energy_eV": {"ωB97M-V": 11.33, "PBE0-D3(BJ)": 10.83, "r²SCAN-D4": 10.47, "B2GP-PLYP-D3(BJ)": 11.46, "CCSD(T)": 11.49}, "Hartree–Fock_orbitals_[binding_eV,kinetic_eV,electrons]": [[12.5, 23.5, 2], [12.6, 30.7, 4, "moved to the ionisation energy"], [13.2, 22.0, 2], [13.3, 28.7, 4], [13.7, 31.5, 4], [14.1, 28.2, 4], [14.7, 23.8, 2], [17.8, 36.0, 4], [18.1, 52.2, 2], [25.7, 44.6, 2], [29.3, 15.7, 6], [36.6, 71.6, 2], [47.0, 43.1, 6], [83.6, 33.2, 2], [307.6, 436.0, 2], [560.2, 794.4, 2]], "BEB_cross_section_Å²": {"12 eV": 0.133, "15 eV": 1.64, "20 eV": 5.57, "30 eV": 11.0, "50 eV": 15.5, "70 eV": 16.6, "100 eV": 16.2, "200 eV": 12.9, "500 eV": 7.6, "1000 eV": 4.61}, "its_peak": {"eV": 76, "Å²": 16.6}, "BEB_rate_coefficient_for_Maxwellian_electrons_m³_per_s": {"kT = 2 eV": {"value": 2.2e-16, "with_the_methods'_highest_and_lowest_ionisation_energies": [2.1e-16, 2.9e-16]}, "kT = 3 eV": {"value": 2.4e-15, "with_the_methods'_highest_and_lowest_ionisation_energies": [2.3e-15, 2.8e-15]}, "kT = 5 eV": {"value": 1.9e-14, "with_the_methods'_highest_and_lowest_ionisation_energies": [1.8e-14, 2.1e-14]}, "kT = 10 eV": {"value": 1.1e-13, "with_the_methods'_highest_and_lowest_ionisation_energies": [1.1e-13, 1.1e-13]}}, "on_G₀W₀'s_levels": {"G₀W₀_levels_[binding_eV,kinetic_eV,electrons,make-up]": [[11.6, 38.1, 4, "58% Cl 3p, 31% O 2p"], [11.7, 23.8, 2, "100% Cl 3p"], [12.3, 30.0, 4, "71% Cl 3p"], [12.4, 22.2, 2, "93% Cl 3p"], [12.7, 27.1, 4, "62% Cl 3p"], [13.1, 27.5, 4, "76% Cl 3p"], [13.6, 24.0, 2, "84% Cl 3p"], [16.4, 34.6, 4, "45% C 2p, 28% O 2p"], [16.6, 53.4, 2, "53% O 2p, 22% C 2p"], [23.0, 46.7, 2, "36% C 2s, 30% H 1s"], [24.6, 15.7, 6, "89% Cl 3s"], [31.2, 72.0, 2, "64% O 2s"], [42.6, 43.0, 6, "97% Hf 5p", "DFT's"], [74.8, 33.6, 2, "98% Hf 5s", "DFT's"], [281.6, 435.6, 2, "99% C 1s", "DFT's"], [523.9, 793.8, 2, "100% O 1s", "DFT's"]], "BEB_cross_section_Å²": {"12 eV": 0.0857, "15 eV": 2.37, "20 eV": 6.81, "30 eV": 12.8, "50 eV": 17.6, "70 eV": 18.6, "100 eV": 18.1, "200 eV": 14.2, "500 eV": 8.31, "1000 eV": 5.02}, "its_peak": {"eV": 73, "Å²": 18.6}, "BEB_rate_coefficient_for_Maxwellian_electrons_m³_per_s": {"kT = 2 eV": 2.9e-16, "kT = 3 eV": 3e-15, "kT = 5 eV": 2.3e-14, "kT = 10 eV": 1.3e-13}, "agreement": "Its first level, at 11.63 eV, is 3% above ωB97M-V's vertical ionisation energy without its spin–orbit shift. Its peak is 12% above that on Hartree–Fock's levels, and its rate at kT = 3 eV is 28% above theirs."}, "in_ωB97M-V": {"dipole_moment_D": 3.29, "mean_polarisability_Å³": 14.6}, "atoms_in_ωB97X-D3(BJ)_Å": "Hf 0.000 0.000 0.000; Cl 1.919 -0.416 -1.272; Cl -0.040 2.232 0.701; Cl -0.080 -1.433 1.847; C -2.646 -0.577 -1.850; O -1.508 -0.320 -1.064; H -3.250 0.330 -1.925; H -3.238 -1.370 -1.387; H -2.337 -0.891 -2.849", "run_times": ["ωB97X-D3(BJ) relaxations of a neutral species, with its vibrations, and its single points in four functionals and with spin–orbit coupling, and its ions at that structure, its Hartree–Fock orbitals and its dipole in small fields, in PySCF (9 atoms): 748 s on 8 vCPUs (AMD EPYC).", "ωB97X-D3(BJ) single points of a neutral and its cation, with the neutral's Hartree–Fock orbitals and G0W0 levels, in PySCF (9 atoms): 79 s on 8 vCPUs (Intel Xeon)."]}